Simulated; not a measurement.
{"formula": "K3AcNp2S6", "space_group": "C2/m", "property": "band gap", "method": {"name": "HSE06, without phonons or spin–orbit coupling", "program": "dft", "known_error": "We have no test on such magnets, and in our tests on four magnetic dioxides of actinides HSE06 missed the measured gap by 0.3 eV on average."}, "notes": ["The least direct gap is taken within one spin.", "Spin–orbit coupling, which is left out, splits a partly filled f shell, and may change this gap markedly.", "Coordinates of k are in the reciprocal axes of the conventional cell.", "The remaining notes are on the crystal's structure and ground state.", "A partly filled 5f shell has several states in r²SCAN, and a calculation can end in one that is up to 0.1 eV per atom above the lowest, with another gap and another ranking of the magnetic orders.", "The ground state's moments on neptunium are the spins alone, without the orbital moments that spin–orbit coupling brings. The real moments on neptunium, and their order, may be quite different, or they may vanish.", "r²SCAN puts the filled 5f levels of neptunium too high and the empty ones too low, so the real gap may be much wider than r²SCAN's.", "r²SCAN+rVV10 can choose the wrong magnetic order, or give one to a crystal that really has none."], "caution": "The crystal's structure or ground state is in some doubt; see the notes after the results.", "values": {"band_gap_eV": 1.7, "gap_type": "indirect", "valence_top_at": "Γ", "conduction_bottom_at": "zone-boundary point k = (0, 1, 0)", "least_direct_gap_eV": 1.97, "least_direct_gap_at": "zone-boundary point k = (0, 1, 0)", "band_gap_with_spin_orbit_eV": null}, "structure": {"cell": {"a": 7.342, "b": 12.718, "c": 7.663, "beta": 108.67}, "sites": [["K", "2a", 0, 0, 0], ["K", "4g", 0, 0.3348, 0], ["Ac", "2d", 0, 0.5, 0.5], ["Np", "4h", 0, 0.1669, 0.5], ["S", "4i", 0.2238, 0, 0.7114], ["S", "8j", 0.2439, 0.3266, 0.711]], "relaxed_in": "r²SCAN+rVV10", "starting_structure": "a calculated one from the Alexandria database"}, "ground_state": {"method": "r²SCAN+rVV10", "program": "dft", "energy_above_hull_meV_per_atom": 6, "band_gap_eV": 0.82, "band_gap_with_spin_orbit_eV": 0.61, "magnetic_order": "ferromagnetic", "kind_of_order_is_decided_in_this_method": false}, "notes_on_the_results": {"notes": ["Both edges belong to the majority spin.", "HSE06 with spin–orbit coupling isn't set up here for magnets. The change that the coupling makes in r²SCAN+rVV10 would leave a gap of 1.49 eV, but what it does to this partly filled shell there needn't hold in HSE06.", "The remaining notes are on the crystal's structure and ground state.", "The magnetic order is undecided, since the lowest states are too close to rank with confidence.", "The gap depends on the order: in r²SCAN+rVV10 and on the same k-points, another state, with opposed spins and no net moment, has a gap that is 0.13 eV wider.", "A run with spin–orbit coupling can settle in several states, so it was started both afresh and from the saved density of a run without the coupling. The start from the density gives the values with the coupling, since it ended 181 meV per Np atom below the fresh start, which had a gap of 0.23 eV. These starts can't rule out a still lower state. Each run that read the density was on the DFT code, and its time includes a repeat of the run that saved it."]}, "run_times": {"this_property": ["HSE06 single point with band energies, 2 runs (12 atoms, 3×3×3 k-mesh, bands at 5 k-points, spin-polarised): 4.2 to 5.8 min each on 32 vCPUs (Intel Xeon).", "PBEsol+U single point, 2 runs (12 atoms, 8 k-points, spin-polarised): 21 s to 2.8 min each on 4 vCPUs (Intel Xeon).", "PBEsol+U search for the lowest filling of the orbitals (12 atoms, 8 k-points, spin-polarised, light settings): 2.6 min on 4 vCPUs (Intel Xeon).", "Together these used 5.7 vCPU-hours."]}}